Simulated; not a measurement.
{"material": "amorphous Si₅₄Ge₂₇Al₁₉ oxide", "nominal_atomic_percent": {"Al": 6.54, "Ge": 9.29, "O": 65.58, "Si": 18.59}, "how_its_cells_were_made": "The learned potential PET-MAD-S 1.6 cooled 6 melts of about 98 atoms (starting temperature 3700 to 4400 K) at 81 to 97 K/ps, with its pressure corrected to DFT's, to 45% of their starting temperature, and then to 300 K in a few ps. VASP, in r²SCAN+rVV10 without spin, then relaxed each glass's atoms and volume at 0 K. Springs kept the hot anions from pairing. So fast a quench leaves more disorder than a real glass has, and the composition may really crystallise or unmix.", "cell": "Number 3 of 6. One cell's values scatter about the glass's.", "atoms_in_the_cell": {"Al": 6, "Ge": 9, "O": 63, "Si": 18}, "structure": {"method": "A learned potential's quench, last relaxed in r²SCAN+rVV10 by our DFT code.", "cubic_cell_side_angstrom": 11.382, "positions_angstrom": {"Al": [[10.49, 7.82, 1.69], [7.49, 6.85, 2.6], [9.07, 7.15, 7.03], [4.82, 2.33, 8.27], [9.36, 0.63, 4.4], [0.79, 5.38, 0.44]], "Ge": [[0.14, 11.18, 8.84], [2.25, 5.25, 4.42], [10.78, 9.7, 6.11], [5.88, 10.55, 7.79], [2.09, 1.31, 6.68], [11.38, 3.14, 4.93], [2.7, 3.34, 2.14], [8.49, 9.66, 2.29], [4.86, 3.44, 0.03]], "O": [[2.55, 11.29, 5.72], [10.21, 11.27, 5.69], [3.2, 8.5, 9.75], [6.06, 4.65, 5.96], [7.45, 11.1, 7.35], [9.89, 6.46, 8.34], [6.54, 3.24, 11.1], [0.56, 4.68, 4.36], [10.94, 8.56, 3.15], [0.9, 1.08, 7.93], [10.81, 1.07, 1.1], [3.21, 3.99, 3.69], [5.68, 9.17, 8.8], [7.22, 5.88, 3.99], [3.16, 8.55, 6.08], [4.25, 2.25, 10.14], [9.18, 6.54, 1.76], [8.97, 1.8, 7.69], [8.47, 0.06, 0.01], [5.16, 7.0, 5.34], [5.33, 7.27, 10.45], [10.64, 1.92, 3.73], [3.5, 11.01, 10.55], [0.8, 7.09, 1.21], [1.53, 2.08, 2.4], [6.92, 10.32, 1.76], [9.07, 2.52, 11.18], [2.94, 10.38, 8.04], [2.82, 5.88, 5.95], [8.09, 4.22, 7.58], [10.45, 0.67, 9.85], [4.34, 7.03, 7.88], [3.45, 2.1, 7.32], [5.29, 0.56, 8.81], [0.62, 11.1, 3.07], [2.15, 4.52, 1.02], [9.75, 8.34, 6.05], [9.53, 9.08, 0.98], [11.07, 9.84, 7.84], [7.93, 8.38, 3.27], [2.3, 6.6, 3.37], [10.38, 3.91, 8.74], [8.18, 4.25, 1.52], [9.17, 11.08, 3.01], [0.38, 5.65, 10.17], [10.83, 4.61, 1.23], [8.02, 1.35, 5.21], [6.43, 2.2, 7.08], [6.16, 6.67, 1.48], [4.16, 2.65, 1.42], [3.54, 7.28, 1.11], [5.47, 3.94, 8.46], [1.14, 10.29, 9.99], [2.07, 9.02, 2.61], [7.5, 6.77, 6.54], [5.82, 0.46, 0.02], [9.2, 5.42, 10.68], [10.14, 3.51, 6.08], [1.43, 2.4, 5.5], [4.94, 10.45, 6.35], [0.84, 9.43, 5.13], [7.35, 1.7, 1.68], [4.5, 5.1, 11.38]], "Si": [[4.69, 0.65, 10.35], [3.87, 7.1, 6.3], [6.54, 6.12, 5.41], [4.92, 6.6, 0.5], [10.33, 5.4, 9.47], [6.54, 3.9, 7.28], [9.38, 5.15, 0.9], [0.78, 9.54, 3.5], [9.76, 1.04, 11.24], [3.34, 10.1, 6.47], [0.22, 1.16, 2.49], [7.78, 2.92, 0.71], [2.65, 9.99, 9.59], [9.47, 3.34, 7.56], [4.64, 7.94, 9.19], [7.76, 1.22, 6.77], [7.14, 0.26, 0.93], [2.23, 7.5, 2.05]]}}, "density": {"method": "The volume that VASP's r²SCAN+rVV10 gave after the learned potential's quench.", "known_error": "It was 4% from the measured density (root mean square) in 45 oxide glasses and dense films.", "g_per_cm3": 2.62}, "thermal_conductivity": {"method": "Calculated by the harmonic theory of Allen and Feldman, in r²SCAN+rVV10 without spin, by our plane-wave PAW DFT code. That relaxed the cell's atoms again at its volume, to 0.003 eV/Å, and found its force constants by perturbation theory, at 500 eV and Γ. They were interpolated to 4×4×4 wavevectors, with the long-ranged forces of the Born charges. A mode's diffusivity sums its couplings to the others by the heat flux, and we gave that sum's delta function a Gaussian's standard deviation of 1.5 meV, which is four spacings of the lower half of the modes. The modes have Bose–Einstein statistics, and the structure is frozen at every temperature. Anharmonicity, the long free paths of sound waves, any electrons' heat and a film's interfaces are left out.", "known_error": "It usually reads low, and it failed its check on films. For about 55 bulk oxide glasses at room temperature, it gave a median 0.8 of the measured value, and 0.65 to 1.1 for eight in ten. About a quarter of those were measured as diffusivities, which we multiplied by our own heat capacities. For 19 oxide and nitride films the median was 0.8 too, but that range was 0.5 to 1.6, and it predicted the changes between one laboratory's films no better than assuming none. In–Zn and In–Ga–Zn oxides read 0.45 to 0.75, and no oxide of Hf or Zr could be checked. Other temperatures are nearly unchecked, and the cold values can be much lower still, as Si₃N₄'s was at 100 K.", "at_300_k_w_per_m_k": 0.698, "along_x_y_and_z_at_300_k_w_per_m_k": [0.685, 0.719, 0.69], "by_temperature_w_per_m_k": {"100 K": 0.387, "150 K": 0.514, "200 K": 0.597, "250 K": 0.655, "300 K": 0.698, "400 K": 0.758, "500 K": 0.796, "600 K": 0.821}}, "dielectric_response": {"method": "Perturbation theory in r²SCAN+rVV10 by our DFT code, on a shifted 2×2×2 mesh, with the ions' part from the harmonic modes at Γ. One soft mode can dominate that part in a cell.", "known_error": "These weren't themselves checked against measurements. In 356 oxide cells both constants were a median 2% above those of a method in VASP, whose static constant erred by about 25% against measured oxides. That one was 1.6 to 1.8 times too high for five of nine films with much La or Zr, and only 0.4 to 0.6 of the four highest measured constants, those of Nb₂O₅, SrTa₂O₆, LaLuO₃ and a bismuth borate.", "electronic_dielectric_constant": 2.28, "static_dielectric_constant": 4.49, "mean_born_charges_e": {"Al": 2.62, "Ge": 3.18, "O": -1.62, "Si": 3.19}}, "run_times": ["r²SCAN+rVV10 relaxation, perturbation theory with a field and Allen–Feldman sums in our DFT code (96 atoms): 461 s on 16 vCPUs (AMD EPYC)."]}